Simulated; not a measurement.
{"formula": "Ti3Si", "space_group": "P6_3/mmc", "property": "relaxed structure and formation energy", "method": {"name": "r²SCAN", "program": "dft", "known_error": "On alloys and other crystals with few anions or none in our tests, it missed measured formation enthalpies by 0.05 eV per atom and volumes by 1.5% on average. Its competing phases and elements may have used any of our builds. Put on one zero, their energies agreed within 0.13 meV per atom in nine of ten, but about one magnetic run in fifty ended in another state."}, "notes": ["A learned potential took the relaxation's first steps, and DFT finished it. No distortion of lower symmetry was looked for, except any that an order of spins or orbitals brings, so the crystal may be unstable against one.", "The hull is built from a list of measured and predicted phases of these elements, in the same method. Most of those were relaxed by a learned potential and then loosely by DFT, which in a few left the potential's cell as it was.", "In our tests the cohesive energies of 22 transition metals missed by 0.4 eV per atom on average, and a compound carries its elements' errors in proportion.", "The states at the Fermi level are averaged over about 0.1 eV.", "The formation energy is relative to ω-Ti (lower in r²SCAN than its usual form) and diamond Si."], "structure": {"cell": {"a": 5.629, "c": 4.503}, "sites": [["Ti", "6h", 0.828, 0.656, 0.25], ["Si", "2c", "1/3", "2/3", 0.25]], "relaxed_in": "r²SCAN", "before_relaxation": {"source": "a calculated one from the Materials Project", "space_group": "P6_3/mmc", "cell": {"a": 5.631, "c": 4.505}, "sites": [["Ti", "6h", 0.8282, 0.6564, 0.25], ["Si", "2c", "1/3", "2/3", 0.25]]}}, "values": {"formation_energy_eV_per_atom": -0.476, "energy_above_hull_meV_per_atom": 59, "cohesive_energy_eV_per_atom": 5.16, "band_gap_eV": 0.0, "states_at_fermi_level_per_eV_per_atom": 0.82, "unenhanced_sommerfeld_coefficient_mJ_per_K2_per_mol_of_atoms": 1.94, "density_g_per_cm3": 4.61, "volume_Å3_per_atom": 15.44, "magnetic_order": "none", "dimensions_of_bonding": 3, "is_polar": false, "nearest_neighbours_Å": {"Ti–Ti": 2.73, "Ti–Si": 2.75}, "neighbours": {"Ti": "8 Ti (2 at 2.73, 4 at 2.81 and 2 at 2.90 Å) and 4 Si (2 at 2.75 and 2 at 2.82 Å) [anticuboctahedron]", "Si": "12 Ti (6 at 2.75 and 6 at 2.82 Å) [anticuboctahedron]"}, "shortest_distances_of_other_pairs_Å": {"Si–Si": 3.95}, "lowest_mixture_of_other_formulas": [{"formula": "Ti2Si", "space_group": "I4/mcm", "share_of_atoms": 0.75, "formation_energy_eV_per_atom": -0.714, "structure_is_by_analogy": true}, {"formula": "Ti", "share_of_atoms": 0.25}], "energy_above_that_mixture_meV_per_atom": 59}, "notes_on_the_results": {"notes": ["Another structure of this formula, one from the Materials Project in space group P4_2/n, lies 51 meV per atom below the crystal. That structure has a formation energy of −0.527 eV per atom and 16.4 Å³ per atom, and is listed with 32 atoms in its primitive cell. On its own mesh of k-points, that structure's gap is zero in r²SCAN. The Materials Project or the COD lists a sample in that space group.", "No lower state came from starting with parallel or opposed spins."]}, "run_times": {"relaxation_and_ground_state": ["The learned potential PET-MAD, first guess at the structure, which DFT may not use (8 atoms): 10 s on 4 vCPUs (AMD EPYC).", "r²SCAN single point, 12 runs: from 3 s (8 atoms, 384 k-points, light settings) to 54 s (16 atoms, 192 k-points, spin-polarised, light settings) on 4 vCPUs, summing to 3.5 min.", "r²SCAN relaxation (8 atoms, 392 k-points, 5 steps): 21 s on 4 vCPUs (Intel Xeon).", "r²SCAN single point with band energies (8 atoms, 441 k-points, bands at 166 k-points): 13 s on 4 vCPUs (Intel Xeon Platinum 8488C).", "Together these used 17 vCPU-minutes."]}}